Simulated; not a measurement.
{"formula": "Sc3IrC4", "space_group": "C2/m", "property": "plasma frequency and Fermi velocity", "method": {"name": "r²SCAN", "program": "The DFT code and BoltzTraP2 26.3.1", "known_error": "In our tests on 28 metals, its plasma frequencies missed the measured ones by 13% in the median and were mostly too high, most of all in the magnets Fe and FeSn, at 1.7 and 2.6 times the measured."}, "notes": ["BoltzTraP2 interpolated the bands from 14088 irreducible k-points. The sums over the Fermi surface are at 300 K, without spin–orbit coupling. The plasma frequency is Drude's, unscreened. All electrons are taken to have one mean free path λ, which isn't calculated. Correlations that make electrons heavier are left out."], "values": {"plasma_frequency_eV": 2.09, "rms_fermi_velocity_1e5_m_per_s": 3.31, "resistivity_times_mean_free_path_1e-16_ohm_m2": 42.7, "lowest_plasma_frequency_eV": 1.28, "highest_plasma_frequency_eV": 2.8, "resistivity_times_mean_free_path_along_best_axis_1e-16_ohm_m2": 26.6, "resistivity_times_mean_free_path_along_worst_axis_1e-16_ohm_m2": 98.2}, "structure": {"cell": {"a": 5.606, "b": 12.229, "c": 5.605, "beta": 104.78}, "sites": [["Sc", "4g", 0, 0.1896, 0], ["Sc", "4h", 0, 0.3087, 0.5], ["Sc", "4i", 0.238, 0, 0.7629], ["Ir", "4i", 0.271, 0, 0.2713], ["C", "8j", 0.081, 0.3713, 0.9186], ["C", "8j", 0.0816, 0.1277, 0.4188]], "relaxed_in": "r²SCAN", "starting_structure": "a measured one from the Crystallography Open Database"}, "ground_state": {"method": "r²SCAN", "program": "dft", "energy_above_hull_meV_per_atom": 0, "magnetic_order": "none"}, "notes_on_the_results": {"notes": ["The plasma frequency is 2.80 eV at 25° from a, 1.89 at 25° from the normal to the ab plane and 1.28 along b, with a root mean square of 2.09.", "The resistivity times λ is 26.6 × 10⁻¹⁶ Ω m² at 24° from a, 44.4 at 24° from the normal to the ab plane and 98.2 along b, with a harmonic mean of 42.7."]}, "run_times": {"this_property": ["r²SCAN single point with band energies, 22 runs (16 atoms, 270 k-points): from 12 s (bands at 125 k-points) to 64 s (bands at 1,761 k-points) on 16 vCPUs (AMD EPYC), summing to 15 min.", "BoltzTraP2, band interpolation and Boltzmann transport, 4 runs (16 atoms, 4 bands): from 4 s (125 irreducible k-points) to 32 s (2,348 irreducible k-points) on 4 vCPUs (AMD EPYC), summing to 47 s.", "BoltzTraP2, band interpolation and Boltzmann transport, 2 runs (16 atoms, 4 bands): 2.9 min (6,757 irreducible k-points) and 12 min (14,088 irreducible k-points) on 32 vCPUs.", "Together these used 12 vCPU-hours."]}}